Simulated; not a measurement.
{"title": "The residual resistivity of Al (fcc) with Ga on sites of Al, 25.0 for each 100 of all its sites", "composition, at.%": {"Al": 75.0, "Ga": 25.0}, "the perfect crystal": "Al (fcc), Fm-3m (225)", "series": ["The residual resistivity of Al (fcc) with Ga on sites of Al", "The residual resistivity of Al (fcc) with defects, about 25 for each 100 of all the crystal's sites", "The residual resistivity of metals with Ga on sites of the host, about 25 for each 100 of all the crystal's sites"], "method": "The Kubo–Greenwood formula, summed by our own script on the levels and velocities of plane-wave PAW DFT in VASP 6.6.1, in r²SCAN, PBEsol and LDA, all on structures that PBEsol relaxed at 400 eV on 2×2×2 k-points. Each method has one self-consistent run on each cell, on 8 other inequivalent k-points, at 400 eV, with a Gaussian smearing of 0.1 eV and the PBE PAW datasets Al and Ga. The runs have no spin, and no moments were tried. A periodic cell conducts perfectly by itself, so each one's conductivity, as a mean over directions, was summed with an added scattering rate η of 0.1 to 0.5 eV (a Lorentzian's half width), and fitted to 1/(ρ + aη) + cη. The result is the cells' mean ρ, and the extrapolation is our own. The atoms are at rest, so it leaves out phonons, as well as grain boundaries, surfaces, spin–orbit coupling and localisation beyond the cell.", "structures found by": "Three supercells of different shapes each had 208 Al sites. In each, 52 random Al atoms were replaced by Ga. Each cell was shaken and relaxed on the learned potential PET-MAD, and PBEsol then relaxed its atoms and its cell. The disorder is frozen in, and wasn't annealed. We didn't calculate whether the crystal would hold so much, or would hold it in this form, so a real film may instead have other defects, clusters or a second phase.", "our tests": "We compared about 680 of our results with about 3 defects for each 100 sites, in PBEsol, with the dilute limit by another method and program, which they needn't match exactly. In hosts with ample carriers, about 530 defects with no spin gave a median of 0.99 times that limit, with four fifths between 0.78 and 1.22 times, and all between 0.3 and 2.5. Another 70 weak scatterers, whose limit is under 5 µΩ·cm, gave 0.8 to 2.3 times, and 34 that were run with spin 0.2 to 1.9. In semimetals and other hosts with few carriers, 46 gave 0.1 to 3.3 times. That leaves out the cases that we call unresolved and ten whose guests lay in another place, and no larger amount was compared. The functionals share these errors, so their spread is no bound on them.", "lab check": "This method narrowly passed its lab check on crystals. r²SCAN (or PBEsol, for three with moments) was off by a factor of 1.32 on average, where our limit for passing is 1.35, against the measured residual resistivities of 21 crystals with 2 to 26% of vacancies or solutes. It gave 0.6 to 1.3 times the measured value, but 3.5 times for one nitride whose perfect crystal is unstable. It put in the right order all ten pairs that differ only in amount, and whose measured values differ by over 20%. None had interstitials or exchanged atoms, and none was of NiAl, TiN, Ru, Mo, Rh or Ir.", "doubts": ["Some of these results are doubtful; see the notes after them."], "results": {"r²SCAN": {"the residual resistivity, in µΩ·cm": 3.3, "the same from each cell alone, µΩ·cm": [3.7, 3.0, 3.1], "the same from η of 0.2 to 0.6 eV, µΩ·cm": 3.6, "the same for the perfect crystal, which should give zero, µΩ·cm": 0.0, "states at the Fermi level, per eV and atom": 0.39, "the perfect crystal's states there": 0.41}, "PBEsol": {"the residual resistivity, in µΩ·cm": 2.9, "the same from each cell alone, µΩ·cm": [3.2, 2.8, 2.7], "the same from η of 0.2 to 0.6 eV, µΩ·cm": 3.2, "the same for the perfect crystal, which should give zero, µΩ·cm": 0.1, "states at the Fermi level, per eV and atom": 0.41, "the perfect crystal's states there": 0.43}, "LDA": {"the residual resistivity, in µΩ·cm": 2.9, "the same from each cell alone, µΩ·cm": [3.1, 2.8, 2.7], "the same from η of 0.2 to 0.6 eV, µΩ·cm": 3.1, "the same for the perfect crystal, which should give zero, µΩ·cm": 0.1, "states at the Fermi level, per eV and atom": 0.41, "the perfect crystal's states there": 0.42}}, "the methods' range, as % of their mean": 13, "the resistivity over the number of defects for each 100 of all the sites, µΩ·cm": {"r²SCAN": 0.13, "PBEsol": 0.12, "LDA": 0.12}, "each element's rough share of the states at the Fermi level within the atoms' spheres, in r²SCAN, %": {"Al": 52, "Ga": 48}, "the relaxed cells, in PBEsol": {"density, g/cm³": 3.78, "the perfect crystal's density, g/cm³": 2.76, "swelling over the perfect crystal with as many sites, % by volume (unsure by 0.5 points or more)": 2.1, "the largest principal strain of any cell against the perfect crystal, at equal volumes, % (unsure by up to 2 points)": 3.8, "rms move of the atoms from their sites, Å": 0.03, "shortest and typical distance from an atom of the first element to the nearest of the second, Å": {"Ga–Ga": [2.81, 2.86], "Ga–Al": [2.79, 2.82], "Al–Al": [2.78, 2.82]}}, "the first cell": {"vectors, Å": [[4.024, -10.198, 10.064], [4.057, -8.127, -12.059], [14.139, 6.111, -0.031]], "atoms, Å": [["Al", 18.2, -4.05, -10.07], ["Al", 18.18, -6.07, -8.05], ["Al", 16.16, -12.23, -4.04], ["Al", 18.18, -10.19, -4.04], ["Al", 16.15, -14.24, -2.01], ["Al", 18.17, -12.23, -2.01], ["Al", 20.2, -10.19, -2.02], ["Al", 12.13, -6.06, -10.06], ["Al", 14.15, -4.04, -10.07], ["Al", 16.19, -2.03, -10.07], ["Al", 10.1, -10.2, -8.05], ["Al", 14.16, -6.07, -8.05], ["Al", 16.17, -4.05, -8.06], ["Al", 10.1, -12.24, -6.04], ["Al", 14.16, -8.14, -6.06], ["Al", 16.15, -6.08, -6.06], ["Al", 18.17, -4.07, -6.06], ["Al", 10.1, -14.24, -4.01], ["Al", 12.15, -12.23, -4.03], ["Al", 14.14, -10.19, -4.05], ["Al", 16.17, -8.16, -4.04], ["Al", 18.17, -6.1, -4.07], ["Al", 10.1, -16.29, -2.0], ["Al", 14.13, -12.23, -2.02], ["Al", 16.14, -12.24, 0.01], ["Al", 20.19, -8.17, -0.02], ["Al", 6.06, -8.13, -10.04], ["Al", 10.13, -4.06, -10.06], ["Al", 6.07, -10.17, -8.03], ["Al", 8.1, -8.16, -8.03], ["Al", 10.13, -6.09, -8.07], ["Al", 12.13, -4.05, -8.05], ["Al", 14.15, -2.04, -8.04], ["Al", 16.18, 0.0, -8.05], ["Al", 6.09, -12.19, -6.04], ["Al", 8.1, -10.19, -6.05], ["Al", 10.12, -8.16, -6.06], ["Al", 14.15, -4.06, -6.05], ["Al", 16.16, -2.03, -6.06], ["Al", 8.1, -12.2, -4.02], ["Al", 12.12, -8.15, -4.04], ["Al", 16.16, -4.06, -4.05], ["Al", 8.09, -14.27, -1.99], ["Al", 12.15, -10.19, -2.03], ["Al", 14.15, -8.17, -2.03], ["Al", 16.16, -6.12, -2.02], ["Al", 8.08, -16.3, 0.02], ["Al", 10.09, -14.27, 0.02], ["Al", 12.14, -12.23, 0.01], ["Al", 14.13, -10.19, 0.0], ["Al", 16.18, -8.19, -0.04], ["Al", 18.19, -6.14, 0.0], ["Al", 14.14, -12.21, 2.0], ["Al", 16.15, -10.19, 2.01], ["Al", 18.18, -8.18, 2.0], ["Al", 4.05, -8.14, -8.04], ["Al", 6.05, -6.1, -8.03], ["Al", 8.1, -4.05, -8.07], ["Al", 6.06, -8.16, -6.06], ["Al", 10.12, -4.04, -6.05], ["Al", 12.12, -2.01, -6.06], ["Al", 14.14, 0.01, -6.06], ["Al", 6.06, -10.18, -4.05], ["Al", 10.09, -6.12, -4.05], ["Al", 14.15, -2.03, -4.07], ["Al", 16.15, 0.02, -4.06], ["Al", 6.08, -12.22, -2.0], ["Al", 10.08, -8.19, -2.02], ["Al", 14.14, -4.08, -2.02], ["Al", 12.12, -8.15, -0.02], ["Al", 8.06, -14.29, 2.03], ["Al", 12.14, -10.17, 2.02], ["Al", 14.15, -8.18, 2.02], ["Al", 18.15, -4.08, 1.99], ["Al", 14.14, -10.18, 4.03], ["Al", 16.15, -8.17, 4.03], ["Al", 4.04, -6.11, -6.04], ["Al", 6.05, -4.05, -6.04], ["Al", 4.04, -8.14, -4.05], ["Al", 8.09, -4.07, -4.04], ["Al", 10.1, -2.01, -4.04], ["Al", 12.13, 0.01, -4.05], ["Al", 14.15, 2.05, -4.05], ["Al", 10.1, -4.03, -2.03], ["Al", 14.15, 0.02, -2.04], ["Al", 6.03, -10.18, 0.02], ["Al", 10.11, -6.12, 0.01], ["Al", 14.13, -2.03, -0.01], ["Al", 8.07, -10.19, 2.02], ["Al", 10.12, -8.16, 2.03], ["Al", 16.16, -2.02, 2.01], ["Al", 8.06, -12.2, 4.03], ["Al", 10.09, -10.19, 4.03], ["Al", 12.12, -8.17, 4.04], ["Al", 14.14, -6.12, 4.02], ["Al", 16.17, -4.09, 4.01], ["Al", 14.12, -8.14, 6.02], ["Al", 16.13, -6.12, 6.02], ["Al", 16.16, 2.04, -6.06], ["Al", 6.05, -2.02, -4.03], ["Al", 8.07, 0.02, -4.03], ["Al", 4.02, -6.08, -2.01], ["Al", 8.08, -2.04, -2.03], ["Al", 14.14, 4.08, -2.02], ["Al", 4.04, -8.12, 0.02], ["Al", 6.05, -6.08, 0.01], ["Al", 8.1, -4.07, 0.0], ["Al", 10.08, -2.02, -0.01], ["Al", 12.13, 0.02, -0.03], ["Al", 14.14, 2.05, -0.01], ["Al", 6.04, -8.14, 2.02], ["Al", 8.09, -6.08, 2.01], ["Al", 10.1, -4.06, 2.01], ["Al", 12.11, -2.06, 1.99], ["Al", 6.05, -10.17, 4.04], ["Al", 10.09, -6.11, 4.03], ["Al", 12.11, -4.09, 4.02], ["Al", 16.15, 0.02, 4.0], ["Al", 6.04, -12.2, 6.05], ["Al", 8.07, -10.2, 6.05], ["Al", 10.08, -8.16, 6.04], ["Al", 12.12, -6.12, 6.01], ["Al", 14.14, -4.09, 6.03], ["Al", 16.16, -2.05, 6.03], ["Al", 12.1, -8.13, 8.03], ["Al", 14.12, -6.11, 8.03], ["Al", 16.13, -4.09, 8.05], ["Al", 2.0, -4.05, -2.0], ["Al", 4.03, -2.01, -2.01], ["Al", 6.07, 0.0, -2.03], ["Al", 10.1, 2.08, -0.02], ["Al", 12.12, 4.1, -0.01], ["Al", 4.03, -6.1, 2.02], ["Al", 6.06, -4.07, 2.02], ["Al", 8.08, -2.06, 2.02], ["Al", 12.11, 2.08, 1.98], ["Al", 6.06, -6.1, 4.01], ["Al", 8.09, -4.09, 4.01], ["Al", 10.13, -2.06, 4.0], ["Al", 12.1, 0.0, 4.02], ["Al", 8.09, -6.1, 6.04], ["Al", 10.11, -4.1, 6.02], ["Al", 12.09, -2.06, 6.03], ["Al", 6.06, -10.2, 8.08], ["Al", 8.08, -8.17, 8.05], ["Al", 10.11, -6.13, 8.02], ["Al", 2.01, -2.02, 0.02], ["Al", 4.04, 0.01, 0.0], ["Al", 6.07, 2.03, -0.01], ["Al", 2.01, -4.06, 2.04], ["Al", 4.02, -2.02, 2.03], ["Al", 6.05, -0.01, 2.02], ["Al", 4.03, -4.09, 4.01], ["Al", 4.03, -6.11, 6.03], ["Al", 4.04, -8.16, 8.07], ["Al", 4.06, -8.12, -12.06], ["Ga", 18.18, -8.12, -6.04], ["Ga", 20.26, -8.13, -4.06], ["Ga", 12.15, -8.14, -8.1], ["Ga", 12.15, -10.19, -6.07], ["Ga", 12.15, -14.28, -2.01], ["Ga", 16.13, -10.23, -2.04], ["Ga", 18.2, -8.14, -2.07], ["Ga", 18.19, -10.23, 0.01], ["Ga", 8.08, -6.11, -10.02], ["Ga", 12.11, -6.11, -6.06], ["Ga", 10.13, -10.21, -4.04], ["Ga", 14.17, -6.13, -4.03], ["Ga", 10.12, -12.24, -1.99], ["Ga", 18.2, -4.13, -2.05], ["Ga", 8.12, -6.08, -6.11], ["Ga", 8.08, -8.14, -4.07], ["Ga", 12.12, -4.06, -4.05], ["Ga", 8.04, -10.15, -2.01], ["Ga", 12.07, -6.14, -2.04], ["Ga", 16.16, -2.02, -2.08], ["Ga", 8.05, -12.23, 0.01], ["Ga", 10.13, -10.19, 0.02], ["Ga", 14.15, -6.15, -0.03], ["Ga", 16.16, -4.03, -0.04], ["Ga", 10.08, -12.24, 2.03], ["Ga", 16.15, -6.15, 1.99], ["Ga", 18.17, -6.12, 4.03], ["Ga", 8.09, -2.03, -6.03], ["Ga", 6.05, -6.09, -4.07], ["Ga", 6.01, -8.1, -2.01], ["Ga", 8.13, -6.11, -2.01], ["Ga", 12.13, -2.0, -2.05], ["Ga", 8.07, -8.14, 0.05], ["Ga", 12.11, -4.05, -0.02], ["Ga", 16.14, 0.0, -0.01], ["Ga", 6.05, -12.23, 2.04], ["Ga", 12.12, -6.13, 2.02], ["Ga", 14.14, -4.06, 2.03], ["Ga", 18.16, -4.08, 6.07], ["Ga", 4.0, -4.03, -4.03], ["Ga", 6.07, -4.08, -2.03], ["Ga", 10.08, 0.03, -2.02], ["Ga", 12.14, 2.07, -2.03], ["Ga", 14.09, 0.01, 2.03], ["Ga", 8.08, -8.15, 4.01], ["Ga", 14.14, -2.05, 4.06], ["Ga", 4.01, -4.04, 0.01], ["Ga", 6.06, -2.03, 0.01], ["Ga", 8.07, 0.03, 0.02], ["Ga", 10.16, 0.02, 1.98], ["Ga", 4.03, -8.14, 4.03], ["Ga", 6.07, -8.13, 6.07]]}, "notes_on_the_results": {"doubts": ["A cell changed its shape by 4%, which a film's surroundings might not allow."]}, "run_times": ["relaxations with the learned potential PET-MAD, and not DFT, 4 runs (208 atoms): 39 to 49 s each on 4 vCPUs (AMD EPYC, Intel Xeon).", "PBEsol relaxation, in VASP, 4 runs (208 atoms): 243 to 1,437 s each on 32 vCPUs (AMD EPYC, Intel Xeon).", "r²SCAN single point with optical matrix elements, in VASP, 6 runs (208 atoms): 614 to 2,018 s each on 32 vCPUs (AMD EPYC).", "PBEsol single point with optical matrix elements, in VASP, 6 runs (208 atoms): 307 to 1,055 s each on 32 vCPUs (AMD EPYC, Intel Xeon).", "LDA single point with optical matrix elements, in VASP, 6 runs (208 atoms): 200 to 1,172 s each on 32 vCPUs (AMD EPYC)."]}